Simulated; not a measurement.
{"formula": "ZrSeS", "space_group": "P3m1", "property": "Seebeck coefficient against doping and temperature", "of": {"carriers": "electrons"}, "method": {"name": "Boltzmann equation at a constant relaxation time, on r²SCAN's bands with spin–orbit coupling and without rVV10", "program": "The DFT code and BoltzTraP2 26.3.1", "known_error": "In our tests on 18 doped crystals with gaps under 1 eV in r²SCAN, it missed 76 measured coefficients by 24 μV/K in the median, and nine in ten by under 100."}, "notes": ["BoltzTraP2 interpolated the bands from 418 k-points that symmetry leaves distinct, and misses further points near the edges by about 1 meV.", "Each mass is that of one parabolic band with as many electrons and the same conductivity or Seebeck coefficient. Those are of the electrons alone, and count the undoped crystal's own among them.", "The values without an axis are for grains of all orientations side by side.", "While one sign of carrier conducts, the coefficient depends on how the relaxation time changes with energy, and not on its length. The second set of values has scattering in proportion to the density of states, which in doped crystals missed measurements by more, nearly always falling short, and sometimes had the wrong sign.", "Doping only moves the Fermi level in the static crystal's bands, which is crude at 10²¹ per cm³. Phonon drag and polarons are left out, and whether the crystal can be so doped or so heated isn't calculated."], "caution": "Some of these results are doubtful; see the notes after them.", "values": {"net_doping_per_cm3": [1e+18, 1e+19, 1e+20, 1e+21], "seebeck_coefficient_microvolt_per_K": {"300 K": [-591, -394, -207, -80], "600 K": [-693, -500, -306, -137], "900 K": [-202, -525, -361, -177]}, "seebeck_coefficient_with_scattering_by_density_of_states_microvolt_per_K": {"300 K": [-528, -332, -150, -37], "600 K": [-613, -430, -238, -89], "900 K": [117, -417, -298, -130]}, "seebeck_coefficient_by_axis_microvolt_per_K": {"a": {"300 K": [-594, -397, -210, -83], "600 K": [-699, -505, -311, -141], "900 K": [-281, -536, -365, -180]}, "c": {"300 K": [-569, -372, -182, -37], "600 K": [-634, -451, -256, -80], "900 K": [273, -385, -300, -116]}}, "conductivity_over_relaxation_time_1e18_per_ohm_m_s": {"300 K": [0.041, 0.41, 4.0, 37], "600 K": [0.038, 0.38, 3.8, 35], "900 K": [0.12, 0.37, 3.6, 34]}, "conductivity_over_relaxation_time_by_axis_1e18_per_ohm_m_s": {"a": {"300 K": [0.055, 0.55, 5.4, 51], "600 K": [0.052, 0.52, 5.2, 50], "900 K": [0.15, 0.52, 5.0, 48]}, "c": {"300 K": [0.015, 0.15, 1.4, 7.6], "600 K": [0.01, 0.1, 0.96, 6.3], "900 K": [0.049, 0.082, 0.71, 5.2]}}, "undoped_seebeck_coefficient_microvolt_per_K": {"600 K": 16, "900 K": -8}, "undoped_seebeck_coefficient_with_scattering_by_density_of_states_microvolt_per_K": {"600 K": 411, "900 K": 259}, "undoped_seebeck_coefficient_by_axis_microvolt_per_K": {"a": {"600 K": -86, "900 K": -96}, "c": {"600 K": 478, "900 K": 403}}, "undoped_conductivity_over_relaxation_time_1e18_per_ohm_m_s": {"600 K": 0.004, "900 K": 0.11}, "undoped_conductivity_over_relaxation_time_by_axis_1e18_per_ohm_m_s": {"a": {"600 K": 0.005, "900 K": 0.14}, "c": {"600 K": 0.0022, "900 K": 0.059}}, "undoped_carriers_of_each_sign_per_cm3": {"600 K": 4.9e+16, "900 K": 1.5e+18}, "fermi_level_above_the_conduction_band_bottom_eV": {"300 K": [-0.11, -0.05, 0.02, 0.15], "600 K": [-0.28, -0.16, -0.04, 0.13], "900 K": [-0.43, -0.3, -0.12, 0.1]}, "conductivity_mass_in_electron_masses": {"300 K": [0.68, 0.68, 0.7, 0.77], "600 K": [0.74, 0.74, 0.75, 0.8], "900 K": [0.79, 0.79, 0.79, 0.83]}, "seebeck_mass_in_electron_masses": {"300 K": [2.1, 2.1, 2.2, 2.8], "600 K": [2.4, 2.4, 2.5, 2.7], "900 K": [2.5, 2.5, 2.6, 2.6]}, "highest_power_factor_over_relaxation_time_1e10_W_per_m_K2_s": {"300 K": 23, "600 K": 67, "900 K": 110}, "doping_at_that_power_factor_per_cm3": {"300 K": 1e+21, "600 K": 1e+21, "900 K": 1e+21}, "seebeck_coefficient_at_that_power_factor_microvolt_per_K": {"300 K": -80, "600 K": -137, "900 K": -177}, "with_a_coefficient_of_at_least_100_microvolt_per_K": {"highest_power_factor_over_relaxation_time_1e10_W_per_m_K2_s": {"300 K": 22}, "doping_at_that_power_factor_per_cm3": {"300 K": 6e+20}, "seebeck_coefficient_at_that_power_factor_microvolt_per_K": {"300 K": -101}}, "gap_of_these_bands_eV": 0.82}, "structure": {"cell": {"a": 3.731, "c": 6.029}, "sites": [["Zr", "1a", 0, 0, 0], ["Se", "1b", "1/3", "2/3", 0.2686], ["S", "1c", "2/3", "1/3", 0.7697]], "relaxed_in": "r²SCAN+rVV10", "starting_structure": "a calculated one from the Materials Project"}, "ground_state": {"method": "r²SCAN+rVV10", "program": "dft", "energy_above_hull_meV_per_atom": 0, "magnetic_order": "none"}, "notes_on_the_results": {"notes": ["The undoped crystal's own electrons and holes change the coefficient by 10 μV/K or more up to 10¹⁹ per cm³ at 900 K, and the second set's often at heavier doping and lower temperature too. Those values hang on the gap, and on giving electrons and holes the same relaxation time. r²SCAN usually makes a gap too narrow. HSE06 gives these bands a gap of 1.19 eV.", "The bands have a gap of 0.82 eV, against a gap of 0.93 eV without spin–orbit coupling.", "Within 0.3 eV of their bottom, the conduction bands have minima at L (3 valleys). Valleys with a barrier of under 15 meV between them count as one.", "The undoped values hang on the gap, and the coefficient above all on the assumption that electrons and holes have the same relaxation time. At 900 K the two sets disagree even in its sign, so the bands alone don't settle it. At 600 K they hold only for a perfect crystal, since a real one's defects can outnumber so few carriers. At 300 K the gap is too wide for the sums to give them.", "The highest power factor is sought among the dopings of 10¹⁷ to 10²¹ per cm³ that give the coefficient the carriers' own sign, and leave the Fermi level within 0.5 eV of the gap. At 300, 600 and 900 K it is still rising at one of those limits. At 300 K its coefficient is under 100 μV/K in size, so the carriers' own conduction of heat would leave a poor thermoelectric.", "The remaining notes are on the crystal's structure and ground state.", "At its size, the gap in r²SCAN+rVV10 is typically 20 to 40% too narrow, by our tests, and can be under half the real one."]}, "run_times": {"this_property": ["r²SCAN single point, 2 runs (3 atoms): 6 s (144 k-points) and 7 s (600 k-points) on 4 vCPUs (AMD EPYC).", "r²SCAN single point with band energies, 3 runs (3 atoms, 375 k-points): from 5 s (bands at 26 k-points) to 8 s (bands at 207 k-points) on 4 vCPUs (AMD EPYC), summing to 18 s.", "r²SCAN+SOC single point with band energies, 3 runs (3 atoms, 288 k-points): from 9 s (bands at 72 k-points) to 41 s (bands at 194 k-points) on 4 vCPUs, summing to 66 s.", "BoltzTraP2, band interpolation and Boltzmann transport (3 atoms, 10 bands, 418 irreducible k-points): 9 s on 4 vCPUs (AMD EPYC).", "BoltzTraP2, band interpolation and search for valleys (3 atoms, 10 bands, 418 irreducible k-points): 8 s on 4 vCPUs (AMD EPYC).", "Together these used 7.6 vCPU-minutes."]}}